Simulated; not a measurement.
{"material": "amorphous Si₀.₇La₀.₃O₁.₈₅ on 4H-SiC", "family": "amorphous insulators on GaN and silicon carbide", "design": {"channel": "4H-SiC", "host": "Si", "guest": "La", "share": 0.3, "nitrogen": 0}, "what": "band alignment of amorphous Si₀.₇La₀.₃O₁.₈₅ on 4H-SiC(0001)", "method": "The line-up is the mean of 10 stacks in r²SCAN, and the insulator's edges are the median of 6 vibrating cells in dielectric-dependent PBE0. All were quenched with the learned potential PET-MAD. The channel's edges are HSE06's, with spin–orbit coupling. The code is our DFT code, but for the channel's lattice and spin–orbit shift and the permittivity, which are VASP's. The interfaces are abrupt, with no interlayer. A stack has a gap if r²SCAN gives it over 0.3 eV at its one k-point. The others are averaged in, and the barriers are unsound if they are the majority. The optical permittivity is from r²SCAN in VASP.", "check_against_measurements": {"summary": "Barriers for holes were compared with 18 photoemission values from three groups, mostly of simple oxides on GaN. A change of insulator within one group's values was 0.63 eV off, against 1.03 eV for predicting no change, but among the metal oxides alone it was hardly better than predicting no change. Barriers for electrons failed the same check (1.6 eV off, no better than no change), and oxynitrides, the interface's own dipole and the other properties are unchecked.", "properties": {"barrier for holes": {"bar": "missed, with an error in a change of 0.63 eV, where 0.5 was allowed and predicting no change gives 1.03", "least_change_taken_as_resolved": "0.65 eV"}}, "failed": {"barrier for electrons": "an error in a change of 1.63 eV, against a bar of 0.50 and 1.60 for predicting no change"}}, "known_limit": "Against 12 measured cases on GaN and SiC, ten of this method's conduction edges were within about 0.8 eV, as often high as low. MgO's was about 3 eV too low, and that of an oxide of Al and Ti 1.5 eV too high. So a change in the barrier for electrons between insulators was no better than predicting none.", "caveats": ["By our own rule, a cell is partly crystallised if its cations' strongest Bragg peak is over half a perfect crystal's. Glassy ones have 0.15 to 0.4 of it, and some lie between.", "The hybrid's gaps of these glasses can miss those of real films by about 2 eV either way. Silica's is 9.9 eV against a measured 8.9 (Afanas'ev and Stesmans, 2000), and MgO's barriers on GaN are 2.3 eV for holes and 0.1 for electrons, against a measured 1.2 and 2.8 (Supardan and colleagues, 2019)."], "against_photoemission": "This very pair wasn't compared. In the check's SiO₂ on 4H-SiC, the insulator's conduction edge over the channel's valence edge is 0.13 eV above one group's measured value, and the barrier for holes is 0.88 eV above one group's measured value. This design may miss by another amount.", "percent_of_stacks_with_a_gap": 100.0, "channel_gap_ev": 3.137, "values": {"electron_barrier_ev": 2.273, "hole_barrier_ev": 2.492, "insulator_gap_ev": 7.902, "density_g_cm3": 3.564, "optical_permittivity": 2.716}, "standard_errors_of_sampling": {"electron_barrier_ev": 0.162, "hole_barrier_ev": 0.131, "insulator_gap_ev": 0.108, "density_g_cm3": 0.054, "optical_permittivity": 0.037}, "partly_crystallised_but_counted_with_the_rest": {"stacks": "0 of 10", "cells_of_the_glass": "0 of 6"}, "definitions": "The barrier for holes is the channel's valence edge less the insulator's, and that for electrons is the insulator's conduction edge less the channel's. By our own rule, the glass's valence edge passes over one filled level for every 20 anions, which in oxides usually puts it 0.2 to 0.7 eV under the highest, and with nitrogen can put it further. Its conduction edge passes over up to as many empty levels that are spread over fewer than ten atoms.", "run_times": ["r²SCAN and HSE06 on the channel's crystal in our DFT code (8 atoms): 8 s on 16 vCPUs (Intel Xeon).", "melt, quench and vibrations of the glass with PET-MAD, 6 runs (114 atoms): 1,766 to 1,977 s each on 4 vCPUs (AMD EPYC).", "r²SCAN relaxation of the glass in our DFT code, 6 runs (114 atoms): 134 to 541 s each on 16 vCPUs (AMD EPYC, Intel Xeon).", "levels of the glass in our DFT code, once with HSE06 and twice with dielectric-dependent PBE0, 6 runs (114 atoms): 305 to 503 s each on 16 vCPUs (AMD EPYC, Intel Xeon).", "melt and quench of the insulator on the channel with PET-MAD, 10 runs (277 atoms): 1,100 to 1,581 s each on 16 vCPUs (AMD EPYC).", "r²SCAN relaxation of the stack in our DFT code, 10 runs (373 atoms): 198 to 495 s each on 16 vCPUs (AMD EPYC, Intel Xeon)."]}